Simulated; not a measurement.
{"material": "amorphous SiO₂/largely crystalline HfO₂ with an oxide layer of 75% Pr and 25% Zr", "family": "dipole layers between amorphous silica and largely crystalline hafnia", "design": {"dopant": "Zr", "codopant": "Pr", "share": 75}, "added_cations_1e14_per_cm2": {"Pr": 5.44, "Zr": 1.81}, "method": "Learned potentials made this structure. NEP89 quenched the two films, and PET-MAD relaxed them, and then, with every mass set to 25 u, melted the middle of the stack at 5000 K, held it at 3200 K for 4.5 ps, cooled it to 1400 K in 9 ps and then to 100 K, and relaxed it. r²SCAN in our DFT code at 500 eV (PAW, Γ point, dipole correction) then relaxed it for up to 12 steps, towards 0.12 eV/Å. Atoms tagged 0 stayed where the potentials put them, and those tagged 2 moved as one body. The undoped stacks' and crystalline oxides' values were calculated beforehand in our DFT code, with the same PAW files. A threshold shift is the vacuum step of a blank, which is the same stack with a layer of HfO₂, less this stack's. The learned potential is poor for open 4f shells, so it melted La in place of Pr, and only the DFT relaxation tells the two apart. There Pr is trivalent, with its 4f electrons held in the core, so their levels are left out of the gap.", "check_against_measurements": "This method missed its check: for six elements, differences between mean shifts were 0.32 V off, where 0.25 was allowed and predicting no change gives 0.44. That supports a large change's direction, and not its size. The other quantities are unchecked. No measured shift was compared for Pr. No measured shift was compared for Zr.", "limits": "There is no silicon channel, gate metal or fixed charge, and the layer was put at the interface by hand. The potentials have no explicit long-range electrostatics. PET-MAD's energies favour large dipoles more than r²SCAN's do, so it probably exaggerates differences between layers. The slab's free faces can set its gap. The melt's height is fixed by an assumed volume for each oxide, which the added thickness mostly repeats.", "note": "This is one small glass. Its step scatters from glass to glass by 0.6 to 1.2 V, depending on the layer, so only the mean of many is a prediction. A state's shares are as our DFT code divides it among the atoms, and another division would give other shares.", "caution": "Some of these results are doubtful; see the notes after them.", "zero_of_the_shifts": "The blank only adds HfO₂ to HfO₂, which should shift nothing, yet its vacuum step lies 0.26 ± 0.05 V from that of the stack with no layer, for an unknown cause. So the zero of these shifts is unsure by about that much, and those from the blank were mostly more negative than the measured ones.", "threshold_shift_of_all_cells_V": {"mean": -0.411, "standard_error": 0.062, "cells": 128, "mean_from_the_stack_with_no_layer": -0.146}, "r2SCAN": {"vacuum_step_hafnia_less_silica_eV": -1.302, "slab_gap_eV": 4.297, "highest_filled_state_shares": {"Si": 0.0, "O": 0.94, "Hf": 0.04, "Zr": 0.0, "Pr": 0.01}, "lowest_empty_state_shares": {"Si": 0.0, "O": 0.41, "Hf": 0.59, "Zr": 0.0, "Pr": 0.0}, "threshold_shift_V": -0.094, "largest_force_left_eV_per_angstrom": 0.112, "dopants": {"Pr": {"effective_coordination_number": 5.95, "oxygen_bond_angstrom": 2.427, "share_of_its_oxygens_on_Si": 0.3, "share_of_its_oxygens_on_Hf": 0.7}, "Zr": {"effective_coordination_number": 5.71, "oxygen_bond_angstrom": 2.108, "share_of_its_oxygens_on_Si": 0.67, "share_of_its_oxygens_on_Hf": 0.11}}, "Si_O_Si_bridges": 40, "oxygens_on_one_Si": 16, "O_O_bonds": 0}, "structure_from_the_learned_potentials": {"cell_angstrom": [10.5, 10.5, 29.0], "elements": "Si O O Si O O O O O O O O O O Si O O O O Si O Si O Si O O O Si O O Si O Si Si O O O O O Si O O Si Si Si Si Si O O O O O O Si Si O O O Si Si Si Si O O O O O O Si Si O O O O Hf O O Hf Hf O O Hf O O O O O Hf Hf O O Hf Hf O O Hf O O O O O Hf O O O Hf Hf Hf O O Hf O O O Hf O O O O O O O O Hf O Hf Hf Hf Hf O O O O O O O O Hf Hf Hf Hf O O O O Zr O O O O Pr O O O Pr O Pr Pr O O Pr O Zr O Pr", "tags": "100111110011010010000000101011011001100100010100000110010011110011111001221221222221111112221121211121212221121212221122112211212111221212221111111111111111111111111", "positions_angstrom": [[5.645, 5.768, 9.704], [6.033, 1.217, 6.162], [3.886, 8.082, 8.478], [9.364, 6.985, 15.087], [1.597, 1.466, 12.267], [9.83, 7.645, 10.712], [10.167, 10.298, 9.825], [6.688, 4.701, 10.399], [4.447, 2.524, 7.888], [1.002, 2.716, 5.125], [6.291, 3.408, 13.673], [7.943, 2.796, 11.627], [8.086, 0.843, 7.848], [1.541, 8.203, 9.646], [3.244, 1.565, 8.418], [6.092, 9.52, 7.694], [1.13, 6.118, 11.872], [9.304, 9.105, 7.896], [6.905, 5.936, 5.89], [1.547, 9.244, 5.729], [5.449, 5.414, 8.141], [9.769, 4.477, 8.358], [0.288, 3.91, 7.257], [2.596, 6.413, 5.852], [8.712, 2.646, 14.16], [10.462, 9.365, 5.45], [7.759, 9.601, 10.002], [6.982, 0.121, 6.864], [0.375, 7.165, 15.692], [1.722, 3.779, 11.058], [2.14, 1.703, 5.74], [9.068, 5.181, 11.397], [3.88, 10.255, 14.526], [4.805, 9.402, 8.665], [7.857, 9.764, 5.796], [8.88, 3.494, 9.294], [6.863, 8.207, 12.117], [8.753, 5.523, 7.667], [1.642, 5.239, 5.254], [2.518, 2.425, 11.341], [5.622, 3.816, 5.989], [9.032, 7.354, 5.833], [8.516, 5.862, 6.103], [7.483, 2.431, 13.137], [4.952, 2.414, 6.338], [1.148, 0.111, 13.004], [9.152, 8.893, 6.261], [4.192, 6.049, 5.832], [2.104, 0.169, 5.188], [2.278, 7.878, 5.147], [9.487, 4.816, 5.242], [2.86, 1.699, 9.952], [0.799, 9.45, 11.936], [5.515, 5.344, 6.505], [2.284, 7.912, 8.229], [6.475, 7.18, 9.757], [2.138, 6.531, 7.407], [2.01, 1.713, 7.376], [8.795, 10.217, 8.926], [0.33, 8.923, 10.486], [10.362, 6.087, 10.854], [8.145, 4.045, 10.643], [3.814, 0.082, 8.256], [1.738, 9.137, 7.332], [0.138, 5.421, 9.392], [7.182, 0.836, 13.169], [4.953, 9.482, 13.63], [2.433, 9.966, 13.808], [6.627, 8.581, 10.553], [0.465, 4.179, 5.667], [3.65, 2.209, 5.39], [4.296, 5.74, 10.596], [7.186, 10.185, 23.809], [1.938, 3.174, 23.826], [5.034, 3.267, 18.081], [1.939, 10.179, 23.814], [4.382, 6.671, 23.875], [9.791, 10.0, 18.72], [5.811, 3.174, 22.335], [9.626, 3.178, 23.872], [7.186, 3.181, 23.802], [0.566, 10.179, 22.342], [9.628, 6.681, 23.866], [6.735, 10.054, 15.672], [6.22, 7.228, 15.414], [6.294, 4.927, 18.005], [8.514, 3.179, 19.982], [10.002, 3.449, 18.576], [2.126, 5.14, 19.683], [1.938, 6.681, 23.825], [4.382, 3.169, 23.87], [0.568, 3.18, 22.351], [10.214, 6.705, 17.95], [3.138, 6.924, 19.029], [9.951, 4.929, 22.057], [6.891, 9.507, 13.734], [1.974, 8.427, 21.862], [8.578, 10.192, 20.34], [5.945, 10.268, 20.206], [8.832, 8.017, 18.791], [7.223, 8.428, 21.857], [7.552, 8.497, 16.696], [9.949, 8.43, 22.051], [7.464, 10.063, 18.171], [1.978, 4.931, 21.869], [8.481, 8.429, 23.439], [3.23, 1.422, 23.448], [7.258, 4.872, 19.751], [1.097, 3.136, 19.915], [7.224, 4.937, 21.853], [2.108, 1.157, 19.493], [4.381, 10.171, 23.873], [0.763, 6.702, 20.201], [9.627, 10.179, 23.865], [8.477, 1.429, 23.436], [7.221, 1.43, 21.851], [9.2, 1.465, 18.455], [9.087, 5.711, 14.163], [9.95, 1.432, 22.052], [4.695, 1.422, 22.051], [0.96, 5.064, 18.031], [3.769, 4.488, 18.976], [4.7, 4.925, 22.06], [3.23, 8.421, 23.448], [3.672, 1.798, 18.419], [2.071, 8.388, 19.782], [8.478, 4.929, 23.44], [7.478, 1.372, 19.718], [5.812, 10.175, 22.34], [0.774, 10.13, 20.242], [0.828, 8.444, 18.162], [5.999, 3.159, 20.12], [1.974, 1.434, 21.863], [4.698, 8.423, 22.057], [8.659, 6.713, 16.57], [7.188, 6.68, 23.818], [6.404, 6.698, 20.254], [0.569, 6.68, 22.348], [5.817, 6.675, 22.345], [3.233, 4.922, 23.453], [7.143, 8.627, 19.792], [9.403, 9.7, 16.662], [6.498, 1.864, 17.823], [9.854, 3.251, 16.593], [5.261, 9.422, 10.225], [2.925, 5.111, 12.006], [0.118, 0.364, 14.206], [3.638, 9.554, 15.995], [4.529, 3.938, 16.207], [3.832, 2.992, 12.122], [8.358, 1.373, 16.197], [3.256, 9.938, 19.428], [4.447, 5.385, 13.468], [1.062, 0.662, 17.907], [4.699, 6.368, 17.115], [5.999, 8.099, 18.005], [1.145, 9.55, 15.953], [0.093, 3.926, 14.462], [9.052, 5.274, 18.851], [2.298, 4.086, 13.961], [6.602, 6.01, 13.493], [4.107, 1.348, 14.704], [4.206, 3.364, 14.263], [8.517, 8.275, 14.526], [4.967, 10.377, 17.804]]}, "structure_after_r2SCAN": {"cell_angstrom": [10.5, 10.5, 29.0], "elements": "Si O O Si O O O O O O O O O O Si O O O O Si O Si O Si O O O Si O O Si O Si Si O O O O O Si O O Si Si Si Si Si O O O O O O Si Si O O O Si Si Si Si O O O O O O Si Si O O O O Hf O O Hf Hf O O Hf O O O O O Hf Hf O O Hf Hf O O Hf O O O O O Hf O O O Hf Hf Hf O O Hf O O O Hf O O O O O O O O Hf O Hf Hf Hf Hf O O O O O O O O Hf Hf Hf Hf O O O O Zr O O O O Pr O O O Pr O Pr Pr O O Pr O Zr O Pr", "tags": "100111110011010010000000101011011001100100010100000110010011110011111001221221222221111112221121211121212221121212221122112211212111221212221111111111111111111111111", "positions_angstrom": [[5.66, 5.829, 9.675], [6.033, 1.217, 6.162], [3.886, 8.082, 8.478], [9.604, 7.21, 14.911], [1.523, 1.687, 12.196], [9.856, 7.684, 10.771], [10.178, 10.319, 9.812], [6.668, 4.746, 10.401], [4.447, 2.524, 7.888], [1.002, 2.716, 5.125], [6.413, 3.417, 13.554], [7.914, 2.728, 11.461], [8.086, 0.843, 7.848], [1.544, 8.213, 9.653], [3.244, 1.565, 8.418], [6.092, 9.52, 7.694], [1.068, 6.081, 11.939], [9.304, 9.105, 7.896], [6.905, 5.936, 5.89], [1.547, 9.244, 5.729], [5.449, 5.414, 8.141], [9.769, 4.477, 8.358], [0.288, 3.91, 7.257], [2.596, 6.413, 5.852], [8.851, 2.755, 13.933], [10.462, 9.365, 5.45], [7.773, 9.626, 10.005], [6.982, 0.121, 6.864], [0.614, 7.418, 15.501], [1.875, 3.92, 10.891], [2.14, 1.703, 5.74], [9.015, 5.176, 11.39], [4.008, 10.44, 14.419], [4.805, 9.402, 8.665], [7.857, 9.764, 5.796], [8.861, 3.488, 9.248], [6.894, 8.152, 12.061], [8.753, 5.523, 7.667], [1.642, 5.239, 5.254], [2.57, 2.536, 11.274], [5.622, 3.816, 5.989], [9.032, 7.354, 5.833], [8.516, 5.862, 6.103], [7.576, 2.41, 13.008], [4.952, 2.414, 6.338], [1.181, 0.297, 12.938], [9.152, 8.893, 6.261], [4.192, 6.049, 5.832], [2.104, 0.169, 5.188], [2.278, 7.878, 5.147], [9.487, 4.816, 5.242], [2.866, 1.684, 9.951], [0.862, 9.575, 11.916], [5.515, 5.344, 6.505], [2.284, 7.912, 8.229], [6.538, 7.21, 9.666], [2.138, 6.531, 7.407], [2.01, 1.713, 7.376], [8.805, 10.227, 8.92], [0.356, 8.966, 10.502], [10.337, 6.103, 10.879], [8.111, 4.041, 10.579], [3.814, 0.082, 8.256], [1.738, 9.137, 7.332], [0.097, 5.442, 9.411], [7.351, 0.813, 13.123], [5.018, 9.674, 13.46], [2.533, 10.256, 13.713], [6.65, 8.582, 10.514], [0.465, 4.179, 5.667], [3.65, 2.209, 5.39], [4.307, 5.876, 10.537], [7.414, 10.409, 23.589], [2.166, 3.398, 23.607], [5.262, 3.489, 17.888], [2.167, 10.403, 23.594], [4.61, 6.895, 23.656], [10.007, 10.222, 18.55], [6.039, 3.398, 22.115], [9.854, 3.402, 23.653], [7.414, 3.406, 23.583], [0.794, 10.404, 22.123], [9.856, 6.905, 23.646], [6.872, 10.215, 15.568], [6.45, 7.512, 15.098], [6.533, 5.156, 17.796], [8.736, 3.388, 19.752], [10.215, 3.648, 18.333], [2.337, 5.336, 19.452], [2.166, 6.905, 23.605], [4.61, 3.393, 23.65], [0.796, 3.405, 22.132], [10.444, 6.914, 17.788], [3.315, 7.145, 18.714], [10.179, 5.153, 21.837], [6.942, 9.48, 13.684], [2.203, 8.651, 21.643], [8.795, 10.425, 20.156], [6.151, 10.497, 19.985], [9.038, 8.227, 18.61], [7.451, 8.653, 21.638], [7.797, 8.691, 16.544], [10.177, 8.654, 21.831], [7.675, 10.275, 17.996], [2.206, 5.156, 21.65], [8.709, 8.654, 23.22], [3.458, 1.646, 23.228], [7.49, 5.093, 19.537], [1.319, 3.348, 19.685], [7.452, 5.161, 21.634], [2.348, 1.371, 19.258], [4.609, 10.396, 23.653], [0.999, 6.913, 19.976], [9.856, 10.404, 23.646], [8.706, 1.653, 23.217], [7.449, 1.654, 21.631], [9.415, 1.668, 18.229], [9.301, 5.919, 14.017], [10.178, 1.656, 21.833], [4.923, 1.646, 21.832], [1.171, 5.259, 17.811], [4.015, 4.744, 18.783], [4.928, 5.15, 21.84], [3.458, 8.645, 23.229], [3.903, 2.028, 18.199], [2.316, 8.615, 19.557], [8.706, 5.153, 23.22], [7.694, 1.59, 19.496], [6.04, 10.399, 22.12], [1.014, 10.35, 20.033], [1.033, 8.673, 17.983], [6.222, 3.383, 19.896], [2.202, 1.658, 21.643], [4.926, 8.647, 21.838], [8.898, 6.913, 16.391], [7.416, 6.904, 23.599], [6.615, 6.911, 20.044], [0.797, 6.904, 22.128], [6.045, 6.9, 22.126], [3.461, 5.146, 23.233], [7.342, 8.842, 19.59], [9.594, 9.885, 16.511], [6.717, 2.077, 17.58], [10.038, 3.453, 16.355], [5.273, 9.407, 10.221], [2.985, 5.22, 11.971], [0.185, 0.535, 14.171], [3.792, 9.676, 15.864], [4.725, 4.215, 16.045], [3.892, 3.047, 12.066], [8.592, 1.483, 15.969], [3.486, 10.15, 19.182], [4.644, 5.452, 13.306], [1.286, 0.888, 17.691], [4.914, 6.579, 16.937], [6.209, 8.308, 17.808], [1.339, 9.744, 15.823], [0.195, 4.077, 14.221], [9.277, 5.483, 18.646], [2.449, 4.255, 13.859], [6.843, 6.018, 13.318], [4.296, 1.507, 14.713], [4.366, 3.514, 14.162], [8.767, 8.501, 14.369], [5.221, 10.604, 17.569]]}, "notes_on_the_results": {"known_limit": "Where our DFT code holds a lanthanide's 4f shell in the core, it uses pslibrary's PAW files with an added f projector. That projector was set by agreement with VASP, so a repeat in VASP isn't wholly independent. "}, "run_times": ["melt and quench of 2 cells with the learned potential PET-MAD, 64 runs (165 atoms): 2,134 to 5,197 s each on 4 vCPUs (AMD EPYC, Intel Xeon).", "r²SCAN relaxation in our DFT code, 128 runs (165 atoms): 143 to 984 s each on 16 vCPUs (AMD EPYC, Intel Xeon).", "HSE06 single point in our DFT code, 4 runs (165 atoms): 661 to 1,002 s each on 16 vCPUs (AMD EPYC, Intel Xeon)."]}